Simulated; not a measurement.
{"material": "Hf0.5Zr0.5O2 with La on 6.25% of the cation sites and Ta on 6.25% of the cation sites, stress-free", "series": ["Hf0.5Zr0.5O2 with 2 X on cation sites and 2 Ta on cation sites, in a cell of 32 formula units, stress-free: the element X changes", "Hf0.5Zr0.5O2 with 2 La on cation sites and 2 X on cation sites, in a cell of 32 formula units, stress-free: the element X changes", "Hf0.5Zr0.5O2 with n La on cation sites and n Ta on cation sites, in a cell of 32 formula units, stress-free: the number n changes", "Fluorite oxides with 2 La on cation sites and 2 Ta on cation sites, in a cell of 32 formula units, stress-free: the host changes"], "method": "Plane-wave PAW DFT in our DFT code, with static nuclei, in a neutral periodic cell of 32 formula units, Hf14Zr14La2Ta2O64. Structures were searched with the learned potential PET-MAD, which also proposed the steps, and relaxed on r²SCAN+rVV10's forces at the k-point (¼, ¼, ¼). Values in r²SCAN, PBEsol and LDA are each relaxed again in that functional, on its own lattice, and HSE06's are single points on the r²SCAN+rVV10 structures. Energies, gaps and charges are taken on four k-points that include Γ, after a search for lower electronic states, which also tries spin in the main method, and in the others if the gap is narrow. A gap is between the last filled and the first empty level there, a defect's included. The smooth cutoff is centred at 570 eV, or 510 eV in HSE06. The cell's edges are free and its angles held. The polar phase's long axis is a, its polar and spacer layers alternate along b, and its polar axis is c. Space groups are those of the pure oxides. The starting state was tested for a plateau by relaxing its atoms further, towards 0.001 eV/Å, and then its cell if they moved, and any fall of over 0.5 meV per formula unit was kept. The reversed states and any minimum on a route weren't tested so. The cations are in one fixed quasi-random arrangement. Coordinations are Hoppe's effective ones, with their weighted bond lengths. The dopants' and vacancies' sites aren't searched again in the reversed state, so it can differ in energy. Uniform reversal is a climbing elastic band on which the rows of anions along c are held in step, as is the ions' net shift along a and b. The atoms are otherwise free. A barrier is its top over the starting state. That top wasn't tested for a second unstable direction, so a lower way may lie beside it. The polarisation is half the charge that a reversal moves along c, by Berry phases. Those phases, and the images' and the reversed state's energies, are at (¼, ¼, ¼). The steepest slope is the field along c at which the band's own path would run downhill throughout. Nothing is relaxed in a field, so it only estimates the intrinsic coercive field. Real films switch by nuclei and moving walls, at lower fields. The free path holds no atoms, and its barrier depends on the cell's size. It was searched with PET-MAD, on which its way between the saddles rests. The other methods have only the saddle that is highest in the main one.", "known_errors": ["The checks against measurements give mean differences, for r²SCAN+rVV10 unless another method is named. Our marks were set beforehand. A value's is in brackets, and changes between compositions or stresses have to be within 50% of their size, with 80% going the right way.", "The polarisation by the tetragonal route, against spontaneous ones inferred from Y-doped HfO2 films: 12% off on 3 values (mark 20%). This met our marks.", "That polarisation, against √3 times the remanent one of (111) HfO2 films with Ce, Y or Zr: 2.1 times as large on 5 values (mark 20%); the changes are 46% off; 2 of 2 go the right way. This missed our marks. A remanent value counts only the part of a film that is polar and switches.", "The steepest slope of a uniform reversal's energy against its polarisation, on the route where it's least, against the coercive fields along c of (111) HfO2 films with Ce, Y or Zr: 7.7 times as large on 5 values (mark 50%). This missed our marks. Films switch by nuclei and moving walls.", "Barriers have no measured values. Other dopants weren't checked, nor the effects of vacancies or strain.", "VASP's r²SCAN+rVV10 differs by 4% on 22 barriers (of 74 meV per formula unit on average).", "In undoped crystals, on 24 barriers (of 106 meV per formula unit on average), the differences from the RPA are 5% for r²SCAN+rVV10, 7% for r²SCAN, 5% for PBEsol, 9% for LDA and 12% for HSE06.", "The free path is searched twice, the second time harder, and the lower sound one is kept. ", "Our DFT code warns that the Berry phases' mesh is coarse, but 2×2×4 k-points changed 15 polarisations by 0.3% at most.", "Another quasi-random arrangement of the dopants changed 48 uniform barriers by 11% on average, and 37 meV per formula unit at most."], "starting_state": {"r²SCAN+rVV10": {"a_b_c_A": [5.272, 5.079, 5.097], "volume_per_cation_site_A3": 34.12, "by_element": {"La": {"coordination": 6.8, "bond_A": 2.369, "bader_charge_e": 2.15}, "Hf": {"coordination": 6.7, "bond_A": 2.134, "bader_charge_e": 2.73}, "Zr": {"coordination": 6.7, "bond_A": 2.147, "bader_charge_e": 2.69}, "Ta": {"coordination": 6.5, "bond_A": 2.044, "bader_charge_e": 3.03}, "O": {"coordination": 3.3, "bond_A": 2.137, "bader_charge_e": -1.35}}, "mean_anion_shifts_from_fluorite_A": {"tetragonal_along_a": 0.352, "polar_along_c": 0.28, "antipolar_along_c": 0.275}}, "gap_eV": {"r²SCAN+rVV10": 4.12, "HSE06": 5.26}}, "uniform_reversal": {"by the tetragonal structure": {"motion": "The threefold oxygens go back through their fluorite sites, and the same layers end polar.", "barrier_meV_per_formula_unit": {"r²SCAN+rVV10": 40.1, "r²SCAN": 38.2, "PBEsol": 38.1, "LDA": 36.5, "HSE06": 38.4}, "polarisation_uC_per_cm2": {"r²SCAN+rVV10": 51.5, "r²SCAN": 49.3, "PBEsol": 51.9, "LDA": 54.1}, "steepest_slope_as_a_field_there_and_back_MV_per_cm": {"r²SCAN+rVV10": [10.1, 12.2], "r²SCAN": [9.0, 11.5], "PBEsol": [10.3, 12.2], "LDA": [10.5, 11.9]}, "reversed_state's_energy_meV_per_formula_unit": {"r²SCAN+rVV10": -6.8, "r²SCAN": -6.8, "PBEsol": -6.2, "LDA": -6.7}, "r²SCAN+rVV10": {"tetragonal_minimum": "yes", "anions'_mean_travel_against_the_cations_A": 0.559, "effective_charge_of_an_anion_over_that_travel_e": -1.96, "images": {"charge_switched_uC_per_cm2": [0.0, 7.2, 14.6, 22.1, 29.4, 40.8, 52.5, 64.2, 74.3, 82.0, 89.1, 96.1, 103.1], "energy_meV_per_formula_unit": [0.0, 7.1, 22.3, 35.4, 39.3, 32.1, 25.4, 32.7, 39.9, 34.0, 17.9, 0.8, -6.8], "largest_force_left_eV_per_A": 0.03}}, "top": {"r²SCAN+rVV10": {"a_b_c_A": [5.251, 5.103, 5.107], "volume_per_cation_site_A3": 34.22, "by_element": {"La": {"coordination": 7.5, "bond_A": 2.404, "bader_charge_e": 2.15}, "Hf": {"coordination": 6.2, "bond_A": 2.118, "bader_charge_e": 2.73}, "Zr": {"coordination": 6.5, "bond_A": 2.146, "bader_charge_e": 2.7}, "Ta": {"coordination": 5.3, "bond_A": 1.983, "bader_charge_e": 3.02}, "O": {"coordination": 3.1, "bond_A": 2.129, "bader_charge_e": -1.35}}, "mean_anion_shifts_from_fluorite_A": {"tetragonal_along_a": 0.297, "polar_along_c": -0.113, "antipolar_along_c": -0.085}}, "gap_eV": {"r²SCAN+rVV10": 4.29, "HSE06": 5.44}}}, "with the layers changing roles": {"motion": "The spacer layers turn polar as the polar ones turn into spacers. Halfway is the Pbcn structure, or the tetragonal one where the antipolar shift vanishes.", "barrier_meV_per_formula_unit": {"r²SCAN+rVV10": 71.6, "r²SCAN": 47.1, "PBEsol": 71.9, "HSE06": 38.0}, "HSE06_along_the_band": {"about": "The r²SCAN+rVV10 top is image 8, where the start is 0. HSE06 was run on each inner image whose r²SCAN+rVV10 energy over the start is positive and exceeds 80% of HSE06's at that top, and its highest counts as its top. Its own path wasn't relaxed.", "energy_by_image_meV_per_formula_unit": {"2": 23.0, "3": 31.8, "4": 26.5, "5": 14.3, "6": 13.7, "7": 16.1, "8": 31.5, "9": 38.0, "10": 25.1}}, "another_way": "In r²SCAN+rVV10 this band keeps an antipolar shift halfway, as the Pbcn structure does. A second band to the same state, begun by the tetragonal structure, has a barrier of 43.0 meV per formula unit. So this route's other values aren't for the lowest way to that state.", "polarisation_uC_per_cm2": {"r²SCAN+rVV10": 52.0, "r²SCAN": 49.9, "PBEsol": 52.4, "LDA": 54.7}, "steepest_slope_as_a_field_there_and_back_MV_per_cm": {"r²SCAN": [8.5, 9.9], "PBEsol": [11.5, 10.9]}, "reversed_state's_energy_meV_per_formula_unit": {"r²SCAN+rVV10": -4.1, "r²SCAN": -4.0, "PBEsol": -3.9, "LDA": -3.6}, "no_field": "In r²SCAN+rVV10 and LDA the band takes another way, or is too irregular for one.", "antipolar_shift_near_halfway_A": {"r²SCAN+rVV10": 0.35, "r²SCAN": 0.35, "PBEsol": 0.33, "LDA": 0.02}, "r²SCAN+rVV10": {"anions'_mean_travel_against_the_cations_A": 0.563, "effective_charge_of_an_anion_over_that_travel_e": -1.96, "images": {"charge_switched_uC_per_cm2": [0.0, 10.0, 21.5, 32.8, 42.6, 50.1, 51.3, 49.2, 53.5, 66.2, 80.2, 93.8, 103.9], "energy_meV_per_formula_unit": [0.0, 12.4, 39.9, 61.1, 69.9, 71.6, 71.6, 71.6, 71.6, 65.8, 41.1, 8.6, -4.1], "largest_force_left_eV_per_A": 0.07}}, "top": {"r²SCAN+rVV10": {"a_b_c_A": [5.548, 5.056, 5.149], "volume_per_cation_site_A3": 36.1, "by_element": {"La": {"coordination": 6.6, "bond_A": 2.38, "bader_charge_e": 2.16}, "Hf": {"coordination": 5.7, "bond_A": 2.085, "bader_charge_e": 2.73}, "Zr": {"coordination": 5.7, "bond_A": 2.103, "bader_charge_e": 2.7}, "Ta": {"coordination": 5.5, "bond_A": 1.982, "bader_charge_e": 3.04}, "O": {"coordination": 2.8, "bond_A": 2.091, "bader_charge_e": -1.35}}, "mean_anion_shifts_from_fluorite_A": {"tetragonal_along_a": 0.465, "polar_along_c": -0.011, "antipolar_along_c": 0.287}}, "gap_eV": {"r²SCAN+rVV10": 4.56, "HSE06": 5.7}}}, "across the cation planes": {"motion": "The threefold oxygens go on through a plane of cations, by the Pbcm structure. That moves charge the opposite way to the other two routes.", "barrier_meV_per_formula_unit": {"r²SCAN+rVV10": 134.0, "r²SCAN": 145.6, "PBEsol": 136.2, "LDA": 133.9, "HSE06": 164.3}, "polarisation_uC_per_cm2": {"r²SCAN+rVV10": 67.8, "r²SCAN": 69.3, "PBEsol": 67.7, "LDA": 67.5}, "steepest_slope_as_a_field_there_and_back_MV_per_cm": {"r²SCAN+rVV10": [15.9, 15.1], "r²SCAN": [16.9, 15.9], "PBEsol": [16.7, 15.9], "LDA": [17.1, 16.3]}, "reversed_state's_energy_meV_per_formula_unit": {"r²SCAN+rVV10": 0.7, "r²SCAN": 0.9, "PBEsol": 0.5, "LDA": 0.4}, "r²SCAN+rVV10": {"anions'_mean_travel_against_the_cations_A": 0.712, "effective_charge_of_an_anion_over_that_travel_e": -2.03, "images": {"charge_switched_uC_per_cm2": [0.0, 8.1, 18.6, 32.0, 48.5, 67.8, 86.2, 102.4, 116.3, 127.3, 135.6], "energy_meV_per_formula_unit": [0.0, 8.4, 37.0, 81.5, 120.4, 133.8, 119.7, 82.2, 38.6, 9.3, 0.7], "largest_force_left_eV_per_A": 0.06}}, "top": {"r²SCAN+rVV10": {"a_b_c_A": [5.287, 5.005, 5.047], "volume_per_cation_site_A3": 33.4, "by_element": {"La": {"coordination": 6.9, "bond_A": 2.394, "bader_charge_e": 2.13}, "Hf": {"coordination": 6.3, "bond_A": 2.124, "bader_charge_e": 2.72}, "Zr": {"coordination": 6.2, "bond_A": 2.133, "bader_charge_e": 2.67}, "Ta": {"coordination": 5.8, "bond_A": 1.995, "bader_charge_e": 3.01}, "O": {"coordination": 3.0, "bond_A": 2.114, "bader_charge_e": -1.34}}, "mean_anion_shifts_from_fluorite_A": {"tetragonal_along_a": 0.367, "polar_along_c": 0.629, "antipolar_along_c": 0.63}}, "gap_eV": {"r²SCAN+rVV10": 4.08, "HSE06": 5.14}}}}, "easiest_uniform_route": {"r²SCAN+rVV10": "by the tetragonal structure", "HSE06": "with the layers changing roles or by the tetragonal structure (within 2 meV)", "note": "r²SCAN+rVV10 counts the second band with the layers changing roles. The other methods have only the first bands."}, "lowest_free_path_found": {"search": "PET-MAD relaxed 14 paths, towards 3 reversed states. The one that was kept, by its r²SCAN+rVV10 top, began as the route by the tetragonal structure, taken as a moving front. It has 2 high summits in PET-MAD, of which r²SCAN+rVV10 refined 1. No path began from the second, lower band with the layers changing roles, which might have led to a lower one.", "barrier_meV_per_formula_unit": {"r²SCAN+rVV10": 34.3, "r²SCAN": 32.5, "PBEsol": 32.7, "LDA": 30.6, "HSE06": 32.1}, "r²SCAN+rVV10": {"barrier_eV_per_cell": 1.1, "barrier_over_the_lowest_uniform_one": 0.86, "rows_of_oxygen_at_the_top": {"under a fifth of the way": 2, "on their way": 6, "over four fifths of the way": 0}}, "top": {"r²SCAN+rVV10": {"a_b_c_A": [5.26, 5.1, 5.108], "volume_per_cation_site_A3": 34.25, "by_element": {"La": {"coordination": 7.6, "bond_A": 2.412, "bader_charge_e": 2.16}, "Hf": {"coordination": 6.3, "bond_A": 2.121, "bader_charge_e": 2.73}, "Zr": {"coordination": 6.5, "bond_A": 2.146, "bader_charge_e": 2.69}, "Ta": {"coordination": 5.2, "bond_A": 1.981, "bader_charge_e": 3.01}, "O": {"coordination": 3.1, "bond_A": 2.131, "bader_charge_e": -1.35}}, "mean_anion_shifts_from_fluorite_A": {"tetragonal_along_a": 0.305, "polar_along_c": 0.11, "antipolar_along_c": 0.095}}, "gap_eV": {"r²SCAN+rVV10": 4.25, "HSE06": 5.4}}}, "changes": {"from": "Hf0.5Zr0.5O2, stress-free", "the barrier to uniform reversal by the tetragonal structure, in meV per formula unit": {"r²SCAN+rVV10": -22.1, "r²SCAN": -22.9, "PBEsol": -21.1, "LDA": -20.4, "HSE06": -21.0, "methods_agree_on_the_sign": "yes"}, "the barrier to uniform reversal with the layers changing roles, in meV per formula unit": {"r²SCAN+rVV10": -26.7, "r²SCAN": -23.0, "PBEsol": -25.4, "HSE06": -16.3, "methods_agree_on_the_sign": "yes among these, but there is no value in LDA"}, "the barrier to uniform reversal across the cation planes, in meV per formula unit": {"r²SCAN+rVV10": -14.2, "r²SCAN": -16.2, "PBEsol": -16.2, "LDA": -14.4, "HSE06": -17.2, "methods_agree_on_the_sign": "yes"}, "the barrier on the lowest free path found, in meV per formula unit": {"r²SCAN+rVV10": -22.5, "r²SCAN": -28.9, "PBEsol": -23.6, "LDA": -25.3, "methods_agree_on_the_sign": "yes", "note": "The two paths lead to different reversed states, by different routes, which the methods can rank differently."}, "the polarisation that reverses by the tetragonal structure, in μC/cm²": {"r²SCAN+rVV10": -2.3, "r²SCAN": -2.7, "PBEsol": -2.6, "LDA": -2.6, "methods_agree_on_the_sign": "yes"}, "the polarisation that reverses across the cation planes, in μC/cm²": {"r²SCAN+rVV10": 0.5, "r²SCAN": 0.8, "PBEsol": 0.7, "LDA": 0.8, "methods_agree_on_the_sign": "yes"}}, "r²SCAN+rVV10_structure_at_the_top_by_the_tetragonal_structure": {"cell_A": [[10.502, 0.0, 0.0], [0.0, 10.207, 0.0], [0.0, 0.0, 10.215]], "fractional_positions": {"La": "0.0013 0.9984 0.0221; 0.5031 0.5010 0.5212", "Hf": "0.9903 0.0049 0.5253; 0.0054 0.2494 0.7749; 0.9964 0.5041 0.5284; 0.0092 0.7478 0.2807; 0.2413 0.2406 0.5314; 0.2388 0.7529 0.5266; 0.5101 0.2457 0.2734; 0.5047 0.2488 0.7779; 0.4984 0.5015 0.0237; 0.5102 0.7518 0.2708; 0.7542 0.0064 0.7754; 0.7420 0.2496 0.0277; 0.7448 0.2446 0.5285; 0.7432 0.7488 0.0209", "Zr": "0.0028 0.2459 0.2764; 0.9980 0.4975 0.0259; 0.0082 0.7442 0.7773; 0.2601 0.0014 0.2748; 0.2589 0.0073 0.7757; 0.2486 0.2521 0.0259; 0.2534 0.5002 0.7786; 0.2504 0.7431 0.0278; 0.4988 0.0052 0.0240; 0.4941 0.0031 0.5221; 0.7560 0.0026 0.2755; 0.7655 0.5082 0.2753; 0.7598 0.4987 0.7745; 0.7477 0.7525 0.5230", "Ta": "0.2569 0.4987 0.2816; 0.5073 0.7463 0.7762", "O": "0.1553 0.1235 0.1563; 0.1017 0.1270 0.4045; 0.1434 0.1098 0.6450; 0.1211 0.1377 0.8885; 0.0890 0.3570 0.1360; 0.1669 0.3741 0.3882; 0.0923 0.3590 0.6336; 0.1542 0.3788 0.8945; 0.1635 0.6003 0.1505; 0.1069 0.6179 0.3977; 0.1501 0.6118 0.6462; 0.1054 0.6255 0.9053; 0.1094 0.8412 0.1413; 0.1594 0.8693 0.3847; 0.0801 0.8514 0.6223; 0.1630 0.8658 0.8782; 0.4005 0.1398 0.1485; 0.3535 0.1297 0.4035; 0.3972 0.1369 0.6515; 0.3608 0.1216 0.9053; 0.3321 0.4070 0.1269; 0.4019 0.3842 0.3571; 0.3392 0.3799 0.6416; 0.4060 0.3749 0.8914; 0.4091 0.6449 0.1370; 0.3453 0.6324 0.3837; 0.3938 0.6616 0.6527; 0.3578 0.6237 0.8944; 0.3451 0.8980 0.1195; 0.4111 0.8845 0.3744; 0.3271 0.9056 0.6143; 0.4131 0.8759 0.8702; 0.6445 0.1117 0.1394; 0.6040 0.1224 0.3933; 0.6466 0.1067 0.6372; 0.6065 0.1226 0.8904; 0.5857 0.3567 0.1299; 0.6651 0.3648 0.3828; 0.6107 0.3529 0.6510; 0.6564 0.3778 0.8956; 0.6557 0.6089 0.1336; 0.6211 0.6335 0.3810; 0.6543 0.6306 0.6565; 0.5973 0.6279 0.8932; 0.5950 0.8636 0.1365; 0.6545 0.8780 0.3969; 0.5772 0.8611 0.6440; 0.6531 0.8707 0.8887; 0.8829 0.1400 0.1599; 0.8526 0.1266 0.4063; 0.8968 0.1363 0.6504; 0.8500 0.1396 0.8932; 0.8388 0.3893 0.1266; 0.9171 0.3903 0.3794; 0.8454 0.3904 0.6249; 0.9108 0.3880 0.8764; 0.9108 0.6232 0.1600; 0.8616 0.6317 0.4085; 0.9012 0.6301 0.6543; 0.8518 0.6258 0.9073; 0.8392 0.8717 0.1392; 0.9111 0.8876 0.3776; 0.8302 0.9011 0.6177; 0.8941 0.8772 0.8609"}}, "notes_on_the_results": {"doubts": ["In LDA the band with the layers changing roles settled on another way than in r²SCAN+rVV10, so its top (39.2 meV per formula unit) isn't counted as this route's barrier."]}, "run_times": ["tighter r²SCAN+rVV10 relaxations of the phases in our DFT code, 12 runs (96 atoms): 61 to 328 s each on 8 vCPUs (AMD EPYC, Intel Xeon).", "one route's r²SCAN+rVV10 relaxations and elastic bands in our DFT code, with starts and steps from PET-MAD, 4 runs (96 atoms): 943 to 1,785 s each on 8 vCPUs (AMD EPYC, Intel Xeon).", "a search for paths with PET-MAD, and its r²SCAN+rVV10 saddles in our DFT code, 2 runs (96 atoms): 1,252 to 2,246 s each on 16 vCPUs (AMD EPYC, Intel Xeon).", "r²SCAN+rVV10 single points in our DFT code, with a search for lower electronic states and Bader charges (96 atoms): 1,071 s on 16 vCPUs (AMD EPYC).", "the phases, bands and saddle relaxed again in r²SCAN, in our DFT code, with steps from PET-MAD (96 atoms): 2,224 s on 8 vCPUs (AMD EPYC).", "tighter r²SCAN relaxations of the phases in our DFT code (96 atoms): 234 s on 8 vCPUs (AMD EPYC).", "r²SCAN single points in our DFT code, with a search for lower electronic states (96 atoms): 406 s on 16 vCPUs (AMD EPYC).", "the phases, bands and saddle relaxed again in PBEsol, in our DFT code, with steps from PET-MAD (96 atoms): 1,616 s on 8 vCPUs (AMD EPYC).", "tighter PBEsol relaxations of the phases in our DFT code (96 atoms): 351 s on 8 vCPUs (AMD EPYC).", "PBEsol single points in our DFT code, with a search for lower electronic states (96 atoms): 168 s on 16 vCPUs (Intel Xeon).", "the phases, bands and saddle relaxed again in LDA, in our DFT code, with steps from PET-MAD (96 atoms): 3,916 s on 8 vCPUs (AMD EPYC).", "tighter LDA relaxations of the phases in our DFT code (96 atoms): 163 s on 8 vCPUs (AMD EPYC).", "LDA single points in our DFT code, with a search for lower electronic states (96 atoms): 103 s on 16 vCPUs (AMD EPYC).", "HSE06 single points in our DFT code, with a search for lower electronic states (96 atoms): 85 s on one H200.", "r²SCAN+rVV10 single points in our DFT code, with a search for lower electronic states and Berry phases (96 atoms): 1,300 s on 16 vCPUs (AMD EPYC).", "r²SCAN single points in our DFT code, with a search for lower electronic states and Berry phases (96 atoms): 1,324 s on 16 vCPUs (AMD EPYC).", "PBEsol single points in our DFT code, with a search for lower electronic states and Berry phases (96 atoms): 430 s on 16 vCPUs (AMD EPYC).", "LDA single points in our DFT code, with a search for lower electronic states and Berry phases (96 atoms): 285 s on 16 vCPUs (AMD EPYC).", "r²SCAN+rVV10 single points in our DFT code, with a search for lower electronic states, 3 runs (96 atoms): 95 to 198 s each on 16 vCPUs (AMD EPYC).", "HSE06 single points in our DFT code, with a search for lower electronic states (96 atoms): 81 s on one H100."]}